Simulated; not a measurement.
{"formula": "Bi2(SeO3)2(SeO4)", "space_group": "C2/c", "property": "spin–orbit splittings at the band edges", "method": {"name": "r²SCAN with spin–orbit coupling", "program": "dft", "known_error": "In our tests on 11 semiconductors with no atom heavier than tellurium, r²SCAN's split-off energies were typically 5% under the measured ones (in Carrier and Wei, arXiv:cond-mat/0403409), while its gaps are usually too narrow, and its spin splittings have had only one test against measurement (Sakano et al., arXiv:1205.3005)."}, "notes": ["The bands, and so the gap, were made self-consistent with spin–orbit coupling, with no atom moved.", "The crystal has an inversion, which with time reversal keeps every level twofold, so no band's spins are split.", "The ground state's gap with the coupling is from another run, whose band edges were sought in another way.", "Coordinates of k are in the reciprocal axes of the conventional cell.", "The remaining notes are on the crystal's structure and ground state.", "With spin–orbit coupling a gap in r²SCAN is usually too narrow, so it needn't be nearer the real one than the gap without."], "caution": "The crystal's structure or ground state is in some doubt; see the notes after the results.", "values": {"r²SCAN_gap_without_the_coupling_eV": 4.06, "r²SCAN_gap_with_the_coupling_eV": 3.61, "valence_top_at": "near k = (0.25, 0, 0.33)", "conduction_bottom_at": "near k = (0.75, 0, −0.21)", "valence_spin_splitting_meV": 0, "valence_spin_splitting_coefficient_α_eV_Å": 0, "conduction_spin_splitting_meV": 0, "conduction_spin_splitting_coefficient_α_eV_Å": 0}, "structure": {"cell": {"a": 15.994, "b": 7.568, "c": 8.089, "beta": 112.99}, "sites": [["Bi", "8f", 0.18, 0.1536, 0.1505], ["Se", "4e", 0, 0.8911, 0.25], ["Se", "8f", 0.1261, 0.4271, 0.4675], ["O", "8f", 0.0196, 0.2282, 0.9318], ["O", "8f", 0.0927, 0.0121, 0.305], ["O", "8f", 0.1294, 0.3747, 0.2654], ["O", "8f", 0.1914, 0.2711, 0.6112], ["O", "8f", 0.2053, 0.3995, 0.0185]], "relaxed_in": "r²SCAN", "starting_structure": "a measured one from the Crystallography Open Database"}, "ground_state": {"method": "r²SCAN", "program": "dft", "energy_above_hull_meV_per_atom": 0, "magnetic_order": "none"}, "notes_on_the_results": {"notes": ["Without the coupling, neither edge is a threefold level that lies clear of the other bands, so no split-off energy is given.", "The remaining notes are on the crystal's structure and ground state.", "The ground state's band edges weren't searched for again with spin–orbit coupling, so its gap with that may be too wide.", "Without spin–orbit coupling, a wide gap in r²SCAN of an oxide of Bi is typically within about 10% of the measured edge of absorption."]}, "run_times": {"this_property": ["r²SCAN+SOC single point with band energies (30 atoms, 3×3×3 k-mesh, with a search for the band edges over many further k-points): 30 s on 16 vCPUs (AMD EPYC)."]}}